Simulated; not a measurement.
{"formula": "CuInZrSe3", "space_group": "Cmcm", "property": "point defect", "of": {"defect": "N on Se's site", "site": ["Se", "8f", 0, 0.3716, 0.0532]}, "method": {"name": "r²SCAN supercell at one k-point, searched from several starting structures in PBEsol, corrected for its size, and set against HSE06's band edges", "program": "VASP 6.6.1, with our DFT code for the band edges and the permittivity, and pydefect 0.10.1 for the correction", "known_error": "Twenty-four acceptors' levels were 0.26 eV from measured ones on average, and mostly too deep; formation energies were 0.5 eV off for Schottky and Frenkel pairs, nearly all in halides, and a like calculation of neutral oxygen vacancies was 0.8 eV off."}, "notes": ["Only the nearest neighbours are listed, so longer bonds may be left out.", "The remaining notes are on the crystal's structure and ground state.", "r²SCAN puts Cu's and Ag's filled d levels too high, so such a compound's gap is typically 0.6 to 1.1 eV too narrow, and can close."], "caution": "Some of these results are doubtful; see the notes after them.", "values": {"host_band_gap_eV": 0.79, "stable_charges": [0, -1], "transition_levels": [{"charges": "0/-1", "above_valence_band_eV": 0.0, "below_conduction_band_eV": 0.79, "kind": "shallow acceptor"}], "formation_energy_with_fermi_level_at_valence_band_top_eV": {"0": 1.65, "-1": 1.65}, "formation_energy_with_fermi_level_in_mid_gap_eV": 1.25, "growth_for_these_energies": {"favours_the_defect": "most", "chemical_potentials_from_elements_at_0_K_eV": {"N": -1.31, "Se": -0.87}, "in_equilibrium_with": ["the phases into which the crystal would decompose, in its place", "elemental Cu", "solid InSe from the Materials Project", "solid ZrSe₂ from the Materials Project", "solid CuInSe₂ from the Materials Project", "solid Zr₂N₂Se from the Materials Project"]}}, "structure": {"cell": {"a": 3.845, "b": 14.425, "c": 10.137}, "sites": [["Cu", "4c", 0, 0.4647, 0.25], ["In", "4c", 0, 0.749, 0.25], ["Zr", "4a", 0, 0, 0], ["Se", "4c", 0, 0.0691, 0.25], ["Se", "8f", 0, 0.3716, 0.0532]], "relaxed_in": "r²SCAN", "starting_structure": "a calculated one from the Alexandria database"}, "ground_state": {"method": "r²SCAN", "program": "our DFT code", "energy_above_hull_meV_per_atom": 51, "magnetic_order": "none"}, "notes_on_the_results": {"notes": ["Charges from +1 to −1 were calculated, in a supercell of 60 atoms whose images lie 10.1 Å apart. There, at one mean-value k-point, away from Γ, VASP relaxed nine defect structures with PBEsol, and then, with r²SCAN, the best at each charge that the defect held. A relaxation stops, often at its first step in the second functional, once it is predicted to gain under 4 meV more in the first or 8 meV in the second, and that gain is counted. One that runs out of steps may have up to 50 meV left. The size correction (after Kumagai and Oba) uses a static permittivity of 40 to 75 by axis, from our DFT code's perturbation theory with r²SCAN. That functional gives this crystal a direct gap of only 0.44 eV, so the permittivity is a rough one, from a coarse k-mesh that avoids the points of high symmetry. Of two sites it is on the one that is lowest at a charge of −1, by 0.37 eV in PBEsol. Its other charges were started only there, and on another site its levels may differ.", "Aligned by the mean electrostatic potential, HSE06's valence-band top lies 0.23 eV below r²SCAN's, and its conduction-band bottom 0.11 eV above r²SCAN's, whose gap is 0.44 eV with the supercell's settings. Unless it is said below, a deep level stays put while those edges move, so its depth changes by that edge's shift.", "The level (0/−1) is shallow: no deeper state of its hole was found by a search that began in PBEsol, and a hydrogen-like model with a calculated band mass of 0.28 free-electron masses binds it by under 0.01 eV.", "At a charge of −1, it has 2 Zr at 1.98 Å and 1 Cu at 2.01 Å, where Se had 1 Cu at 2.40 Å and 2 Zr at 2.72 Å, and lies 0.8 Å off the site.", "These energies put the crystal 51 meV per atom above its competing phases of other formulas, so it is taken as level with them, which narrows the chemical potentials' range or fixes them.", "N₂ is taken as no richer than at 1000 K and 1 bar, and all else is at 0 K. No growth is in equilibrium with so unstable a crystal. Its own atoms' chemical potentials are on average 0.05 eV higher than those that are used, and one element's may be many times that, which would shift the formation energies, but not the levels."]}, "run_times": {"this_property": ["Our DFT code, r²SCAN single point, 2 runs (12 atoms): 12 s (48 k-points) and 21 s (144 k-points) on 4 vCPUs (AMD EPYC).", "Our DFT code, HSE06 single point with band energies (12 atoms, 81 k-points, bands at 4 k-points): 4.2 min on 16 vCPUs (AMD EPYC).", "Our DFT code, HSE06 single point (12 atoms, 81 k-points): 1.8 min on 16 vCPUs (AMD EPYC).", "Our DFT code, r²SCAN single point with band energies (12 atoms, 80 k-points, bands at 4 k-points): 17 s on 4 vCPUs (AMD EPYC).", "Our DFT code, r²SCAN DFPT permittivity and Born charges with their ground state (12 atoms, 48 k-points): 4.4 min on 16 vCPUs (AMD EPYC).", "Our DFT code, r²SCAN DFPT Γ-point phonons with their ground state (12 atoms, 48 k-points): 22 min on 16 vCPUs (AMD EPYC).", "pydefect, finite-size charge corrections, 8 runs: 2 to 3 s each on 4 vCPUs (AMD EPYC), summing to 23 s.", "Its runs, timed or not, include those on the perfect crystal, and any on an element, but not those behind its hull of competing phases."]}}